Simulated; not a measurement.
{"material": "amorphous Si₂₈Sb₁₄Ge₁₂Se₄₆", "nominal_atomic_percent": {"Ge": 12.0, "Sb": 14.0, "Se": 46.0, "Si": 28.0}, "how_its_cells_were_made": "A learned potential (a NEP) cooled 6 melts of about 100 atoms (starting temperature 1200 K) at 0.7 K/ps, under 0.3 GPa, and another, PET-MAD, annealed them. VASP, in r²SCAN+rVV10 without spin, then relaxed each glass's atoms and volume at 0 K. The melts were cooled under a load, which was chosen to bring six trial glasses near their measured densities. So fast a quench leaves more disorder than a real glass has, and the composition may really crystallise or unmix.", "cell": "Number 5 of 6. One cell's values scatter about the glass's.", "atoms_in_the_cell": {"Ge": 12, "Sb": 14, "Se": 46, "Si": 28}, "structure": {"method": "A learned potential's quench, last relaxed in r²SCAN+rVV10 by our DFT code.", "cubic_cell_side_angstrom": 14.092, "positions_angstrom": {"Ge": [[12.32, 13.69, 3.81], [4.03, 5.66, 12.19], [9.98, 13.86, 4.63], [5.5, 13.83, 2.28], [2.91, 3.13, 1.02], [2.75, 7.46, 13.19], [2.63, 3.85, 3.38], [1.57, 10.68, 5.08], [4.74, 2.57, 9.44], [1.02, 4.33, 14.08], [4.02, 13.6, 0.35], [13.25, 11.26, 4.06]], "Sb": [[4.38, 1.37, 3.99], [4.75, 3.31, 13.25], [1.72, 14.0, 3.42], [3.37, 1.47, 11.47], [4.3, 1.31, 6.96], [5.47, 13.76, 12.23], [1.48, 8.88, 11.29], [1.18, 4.8, 6.51], [7.9, 14.04, 1.27], [5.41, 12.89, 7.98], [3.96, 10.06, 10.4], [2.25, 6.61, 3.16], [13.6, 13.14, 7.0], [7.26, 1.78, 13.23]], "Se": [[4.69, 7.13, 2.27], [7.58, 6.81, 0.12], [6.47, 4.27, 10.18], [11.57, 3.44, 9.13], [7.15, 13.01, 6.07], [5.45, 10.08, 14.03], [2.2, 9.99, 1.5], [13.76, 1.7, 6.61], [10.14, 4.35, 13.36], [10.3, 6.39, 2.68], [13.26, 3.52, 1.23], [6.93, 9.31, 8.45], [11.28, 8.04, 14.01], [2.63, 3.69, 8.94], [13.6, 5.39, 4.46], [6.9, 5.97, 6.83], [11.97, 9.37, 5.01], [0.68, 10.22, 7.45], [11.47, 6.51, 10.69], [10.94, 1.07, 12.27], [7.02, 4.64, 3.32], [0.34, 4.33, 11.82], [0.02, 12.16, 12.97], [10.05, 7.3, 7.62], [9.4, 11.8, 3.51], [2.42, 12.98, 9.84], [8.71, 9.03, 11.37], [10.15, 11.19, 7.31], [8.08, 8.98, 4.9], [2.0, 0.88, 0.56], [13.87, 1.2, 10.18], [8.28, 1.89, 9.54], [4.99, 11.69, 3.23], [6.59, 2.57, 6.55], [10.4, 11.61, 13.58], [12.31, 0.03, 1.45], [10.01, 3.99, 5.73], [14.03, 6.43, 8.1], [10.16, 2.76, 2.51], [12.27, 9.77, 10.45], [1.91, 13.05, 5.91], [4.37, 10.94, 6.56], [0.98, 6.68, 0.6], [9.05, 12.59, 10.35], [12.86, 10.36, 1.86], [3.39, 6.29, 6.05]], "Si": [[3.91, 8.62, 0.77], [9.0, 5.27, 7.39], [2.91, 9.94, 8.0], [9.32, 3.96, 9.41], [3.99, 11.36, 1.21], [1.72, 6.97, 9.48], [12.44, 12.07, 0.48], [9.29, 4.54, 3.6], [3.36, 7.64, 7.93], [10.81, 12.93, 11.77], [0.21, 13.14, 9.53], [13.85, 1.41, 4.35], [6.72, 2.57, 4.27], [7.9, 6.96, 11.94], [9.27, 13.24, 6.87], [8.58, 1.31, 3.37], [0.19, 3.51, 3.31], [5.87, 6.39, 10.84], [12.84, 11.95, 11.07], [10.88, 8.44, 11.76], [9.6, 5.37, 11.36], [11.6, 1.37, 10.06], [9.93, 10.32, 5.17], [5.23, 8.0, 9.28], [9.77, 0.22, 8.98], [7.99, 7.97, 6.94], [9.81, 6.33, 0.43], [2.24, 5.06, 10.7]]}}, "density": {"method": "The volume that VASP's r²SCAN+rVV10 gave after the learned potential's quench.", "known_error": "It was about 4% under the measured density in 32 chalcogenide glasses and films.", "g_per_cm3": 4.15}, "thermal_conductivity": {"method": "Calculated by the harmonic theory of Allen and Feldman, in r²SCAN+rVV10 without spin, by our plane-wave PAW DFT code. That relaxed the cell's atoms again at its volume, to 0.003 eV/Å, and found its force constants by perturbation theory, at 300 eV and Γ. They were interpolated to 4×4×4 wavevectors. The long-ranged forces of the Born charges are left out in this cell, where the filled and empty levels at that k-point, which may be a defect's, lie within 0.5 eV, and the levels there are smeared by 0.05 eV. A mode's diffusivity sums its couplings to the others by the heat flux, and we gave that sum's delta function a Gaussian's standard deviation of 0.49 meV, which is four spacings of the lower half of the modes. The modes have Bose–Einstein statistics, and the structure is frozen at every temperature. Anharmonicity, the long free paths of sound waves, any electrons' heat and a film's interfaces are left out.", "known_error": "It usually reads low, and it failed its check on changes. For about 35 chalcogenide glasses and films at room temperature, it gave a median of about 0.75 of the measured value, and 0.6 to 1.15 for eight in ten. Most bulk selenides read about 0.7, as did Ge₂Sb₂Te₅, the best-measured film, while one laboratory's films and two Te-rich glasses mostly read high. It followed the changes among bulk Ge–Ga–Se glasses, but among like tellurides it did worse than assuming none. Other temperatures are unchecked, and many such glasses soften or crystallise below 600 K.", "at_300_k_w_per_m_k": 0.177, "along_x_y_and_z_at_300_k_w_per_m_k": [0.124, 0.2, 0.208], "by_temperature_w_per_m_k": {"100 K": 0.153, "150 K": 0.165, "200 K": 0.171, "250 K": 0.175, "300 K": 0.177, "400 K": 0.179, "500 K": 0.181, "600 K": 0.181}}, "run_times": ["r²SCAN+rVV10 relaxation, perturbation theory and Allen–Feldman sums in our DFT code (100 atoms): 834 s on 16 vCPUs (AMD EPYC)."]}